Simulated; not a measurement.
{"formula": "CrVMoO7", "space_group": "P-1", "property": "vacancy", "of": {"defect": "Cr vacancy", "charge": 0}, "method": {"name": "r²SCAN+U (U = 1 eV on Cr, 1 eV on V and 2.7 eV on Mo) supercell, relaxed in a fixed cell", "program": "dft", "known_error": ""}, "notes": ["It is in an antiferromagnetic supercell of 80 atoms that repeats every 10.5 Å.", "With a U, the energy of elemental Cr has a shift that is fitted to measured formation enthalpies.", "In the compound the chemical potential of Cr is at most its element's, and wherever it is lower, the vacancy costs less by as much.", "Only the neutral defect was calculated, though in a crystal with a gap a charged one may cost less.", "The remaining notes are on the crystal's structure and ground state.", "In our tests on oxides, the gap in r²SCAN with a U missed measured ones by 0.5 eV on average, and was about as often too wide as too narrow.", "r²SCAN+U can choose the wrong magnetic order, or give one to a crystal that really has none."], "caution": "Some of these results are doubtful; see the notes after them.", "structure": {"cell": {"a": 5.523, "b": 6.608, "c": 7.867, "alpha": 83.85, "beta": 90.49, "gamma": 78.26}, "sites": [["Cr", "2i", 0.1733, 0.3124, 0.0951], ["V", "2i", 0.3112, 0.7605, 0.164], ["Mo", "2i", 0.2874, 0.7898, 0.6091], ["O", "2i", 0.0591, 0.6822, 0.7181], ["O", "2i", 0.108, 0.6235, 0.0745], ["O", "2i", 0.2062, 0.0123, 0.1119], ["O", "2i", 0.2091, 0.0538, 0.5973], ["O", "2i", 0.3366, 0.7034, 0.3926], ["O", "2i", 0.4105, 0.3092, 0.9149], ["O", "2i", 0.437, 0.2911, 0.2649]], "relaxed_in": "r²SCAN+U (U = 1 eV on Cr, 1 eV on V and 2.7 eV on Mo)", "starting_structure": "a measured one from the Crystallography Open Database"}, "values": {"formation_energy_with_its_atom_put_in_its_element_eV": 9.32, "element_as": "Cr's fitted energy", "change_of_net_moment_muB": 2.0}, "ground_state": {"method": "r²SCAN+U", "program": "dft", "energy_above_hull_meV_per_atom": 5, "magnetic_order": "antiferromagnetic"}, "notes_on_the_results": {"notes": ["Those differ slightly, which adds to the error of any difference between the runs, and can by itself fail a check.", "Relaxing moves the nearest atoms: 6 O by 0.13 to 0.34 Å outwards. The distances that shorten by 0.4 Å or more, to under 3.6 Å, are 1 Mo–O from 3.10 to 2.57 Å and 1 O–O from 4.06 to 3.58 Å.", "The crystal's gap in r²SCAN+U is 2.49 eV, and the vacancy leaves 3.0 empty states in it, about 0.6 eV above the valence band, and 3.0 empty states in it, about 2.1 eV above the valence band.", "If Cr's charge in the crystal is +3, as was assumed, its vacancy leaves three holes. A U can hold them on single atoms, so relaxations were started with them on chosen atoms, and with none chosen. In the lowest, they go mainly to 1 Cr at 3.0 Å, 1 Cr at 5.3 Å and 1 Cr at 5.5 Å from the empty site. The moment within those atoms' spheres is 1.6 to 1.7 μB, against 2.3 in the crystal. Of the three starts, one ended in that state. The start on 1 Cr at 3.0 Å, 1 Cr at 4.9 Å and 1 Cr at 5.2 Å ended with them on 1 Cr at 3.0 Å, 1 Cr at 5.5 Å and 1 Cr at 6.6 Å, 0.20 eV higher, and with a net moment of 4.0 μB in the cell against the lowest's 2.0. The start on 1 Cr at 4.9 Å, 1 Cr at 5.2 Å and 1 Cr at 5.3 Å ended with them on 1 Cr at 4.9 Å, 1 Cr at 5.2 Å and 1 Cr at 5.3 Å, 0.56 eV higher. No start put a lone hole on a single anion. Other placements may be lower.", "A learned potential (PET-OMat) gave DFT its first guess. It also pushed the atoms around this vacancy to look for other minima, and the lowest that it reached in that way led DFT to a higher form. Four further starting structures for DFT had a new bond between two of the vacancy's anions, or one anion moved into the empty site. Those gave no clearly lower form. Also relaxed: the same site from a pushed guess, 0.64 eV higher (its largest move is O's 0.82 Å and its shortest new contact is O–O at 1.36 Å); the same site from a starting structure with bonded anions, 1.36 eV higher (its largest move is O's 1.08 Å and its shortest new contact is O–O at 1.37 Å); the same site from a starting structure with bonded anions, 2.95 eV higher (its largest move is O's 0.64 Å and its shortest new contact is O–O at 1.44 Å)."]}, "run_times": {"this_property": ["The learned potential PET-OMat, relaxations of a supercell with a vacancy (79 atoms, 1 defect position): 4.3 min on 16 vCPUs (Intel Xeon).", "r²SCAN+U relaxation in a fixed cell, 18 runs (8 k-points, spin-polarised): from 72 s (80 atoms, 7 steps) to 20 min (79 atoms, 28 steps) on 16 vCPUs, summing to 1.9 h.", "r²SCAN+U single point, 2 runs (40 atoms, spin-polarised): 23 s (16 k-points) and 43 s (36 k-points) on 4 vCPUs (AMD EPYC).", "r²SCAN+U relaxation in a fixed cell, with its SCF unconverged (79 atoms, 8 k-points, spin-polarised): 14 min on 16 vCPUs (Intel Xeon).", "r²SCAN+U relaxation in a fixed cell (79 atoms, 8 k-points, spin-polarised, 9 steps): 73 min on 32 vCPUs (Intel Xeon).", "r²SCAN+U single point (79 atoms, 18 k-points, spin-polarised): 3.8 min on 16 vCPUs (Intel Xeon).", "Together these used 76 vCPU-hours.", "Its runs, timed or not, include those on the perfect crystal, but not any shared ones behind its element's energy."]}}